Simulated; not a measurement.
{"fragment": "CH3CH2OH", "formula": "C2H6O", "covered_by": "PF3*, 4 in the cell, or 3.6 a nm²", "face": "Mo(110)", "about": "Part of a network of reactions for the thermal atomic layer deposition of Mo on itself. The slab was cut from the crystal at rev-vdW-DF2's lattice (a = 3.149 Å), and is 6.7 Å thick, with its lowest 50% of atoms held. In rev-vdW-DF2's tests of this slab with Cl, CO and an adatom, a finer k-mesh than the energies' moved an energy of adsorption by up to 0.03 eV (1.5%), a wider cell (where the site was the same) by 0.02 eV (0.8%), and more held layers by 0.02 eV (0.9%), where the percentages are of those energies' mean size. ", "method": "Plane-wave PAW DFT in our DFT code. rev-vdW-DF2 made the structures and vibrations, from starts that learned potentials proposed, and r²SCAN+rVV10, optB88-vdW and RPBE are single points on those structures. optB88-vdW is close kin to rev-vdW-DF2, so their agreement shows little. RPBE has no dispersion, so it binds large fragments too weakly, to the slab and to each other. A star marks what is adsorbed. Energies are electronic, with no zero-point energy unless they say so. PET-MAD ran with D3 dispersion. The slab is Mo64, with its lowest 32 atoms held, in a cell of 1.12 nm² by 25 Å, with a dipole correction. Its k-mesh is 2×2 shifted for structures and 3×3 for energies, which are extrapolated from a Gaussian smearing of 0.2 eV. Each energy had a search for lower electronic states. rev-vdW-DF2's also tested for a magnet, and the other methods have spin only where it found one. In a bond or a structure the slab's atoms are marked (s) and the layer's (l), and z is from the slab's highest atom under the layer alone. Atoms count as bonded within 1.22 times the sum of their covalent radii plus 0.1 Å, and hollows of different stacking aren't told apart. Wavenumbers are with the slab held still, so by the reduced mass the stretch of a bond to one of its atoms is too low, by up to about half where that atom is much the lighter. The layer is held still too, so the stretch of a heavy atom's bond to one of its light atoms can be several times too low. The layer's copies are spectators, and whatever the equation names is added to them. Every structure has that same count, which stay whole on the slab but are arranged anew, and its energy is taken against the layer alone, as its own search arranged it, which needn't be the lowest way. What is added can squeeze the spectators into the rest of a small cell, which can cost more than on a wide face at this coverage. Only a metal atom that is added, bare or in a complex, may bond to spectators, and not if one of its ligands is their like. Any other bond to one counts as another species, and so as another step. Whether such a layer would form, or last at a process's temperature, isn't tested here.", "the_layer_alone_in_rev-vdW-DF2": {"copies_by_their_bonds": {"P to 2 Mo": 4}}, "known_errors": ["Against 9 binding energies of H, O and small molecules on Ru, Rh and Ir, derived from measurements, the mean absolute error was 0.33 eV (29% of the mean size) in rev-vdW-DF2, 0.49 (43%) in r²SCAN+rVV10, 0.33 (29%) in optB88-vdW and 0.29 (25%) in RPBE. In rev-vdW-DF2, all of them were too strong. RPBE's error is mostly that of NH₃ and two alkanes, which it binds too weakly or not at all. In rev-vdW-DF2, 7 differences between them of over 0.2 eV (0.61 on average) were 25% off, and 100% had the right sign. So rev-vdW-DF2 missed our pass mark (0.2 eV and 25%, with differences under 50% off and 85% right in sign). Trends between faces are barely tested. No measured case had a halogen, a precursor or a large ligand, or was on Mo or a compound.", "That check is of clean faces. Among spectators only two values were checked, water's binding among O on Ru and CO's barrier to burning among O on Rh (with 0.44 of a layer, against the measured 0.5), and the mean absolute error was 0.18 eV (20% of the mean size) in rev-vdW-DF2, 0.33 (37%) in r²SCAN+rVV10, 0.18 (21%) in optB88-vdW and 0.27 (30%) in RPBE. These are too few for a pass.", "A lower arrangement may exist. A fragment that is no step's reactant has seldom had such a start.", "Of 161 random states and tops on covered faces, a search twice as long from another seed found one lower by over 0.1 eV for 29 (18%), by 1.12 eV at most, and only a higher one for 25. It found one for 1 of the 2 that had none.", "In 14 random cases with no spin in the narrower cells, VASP's r²SCAN+rVV10 gave the saddles' heights over their two ends within 0.008 eV of this program's on average (1.0% of their mean size), and 0.04 eV at worst."], "search": "The learned potential PET-MAD relaxed 72 starts, and then 32 changes to the lowest. Another learned potential relaxed the lowest again. DFT relaxed 5 of the proposed structures.", "reaction": "CH3CH2OH(g) → CH3CH2OH*", "its_energy_eV": {"covered": {"rev-vdW-DF2": -1.27, "r²SCAN+rVV10": -1.29, "optB88-vdW": -1.4, "RPBE": -0.47, "range": "0.93 eV, 84% of their mean size (0.13 eV without RPBE)", "signs": "agree"}, "clean": {"rev-vdW-DF2": -0.92, "r²SCAN+rVV10": -1.08, "optB88-vdW": -0.96, "RPBE": -0.14}}, "rise_from_the_clean_face_eV": {"rev-vdW-DF2": -0.35, "r²SCAN+rVV10": -0.21, "optB88-vdW": -0.44, "RPBE": -0.33, "range": "0.23 eV, 69% of their mean size (0.23 eV without RPBE)", "signs": "agree"}, "in_rev-vdW-DF2": {"bonded": "O to 2 Mo", "bonded_on_the_clean_face": "O to 2 Mo", "bonds_to_the_slab_Å": {"O8–Mo(s)": [2.35, 2.37]}, "own_bonds_Å": {"C1–H2": 1.1, "C1–H3": 1.1, "C1–H4": 1.1, "C1–C5": 1.51, "C5–H6": 1.1, "C5–H7": 1.1, "C5–O8": 1.5, "O8–H9": 0.99}, "bader_charge_e": 0.07, "bader_charges_e": {"C1": 0.02, "H2": 0.04, "H3": 0.04, "H4": 0.03, "C5": 0.36, "H6": 0.06, "H7": 0.03, "O8": -1.12, "H9": 0.61}, "work_function_eV": {"the_layer_alone": 5.43, "with_it": 4.98}, "wavenumbers_cm-1": "72 83 91 160 183 224 282 458 654 776 797 965 1049 1116 1236 1275 1346 1368 1429 1438 1447 2937 2954 3018 3023 3046 3410", "to_the_nearest_spectators_Å": ["H9–F(l) 1.84", "H6–F(l) 2.45", "H2–F(l) 2.61"], "structure_Å": "C1 0.00 0.00 4.33; H2 1.02 -0.40 4.31; H3 -0.04 0.80 5.09; H4 -0.70 -0.79 4.64; C5 -0.39 0.59 3.00; H6 -1.43 0.96 2.99; H7 0.29 1.39 2.67; O8 -0.31 -0.45 1.93; H9 -0.37 -1.34 2.35; Mo(s) 1.06 -0.50 0.02; Mo(s) -1.66 -0.40 -0.01; F(l) -1.12 -3.02 2.51; F(l) -3.59 2.11 3.07; F(l) 3.14 -1.46 3.20"}, "run_times": ["a search for a fragment's layers with the learned potential PET-MAD (100 atoms): 1,724 s on 16 vCPUs (AMD EPYC).", "anneals by molecular dynamics, and relaxations with a learned potential, and not DFT (80 atoms): 136 s on one shared H100.", "relaxations with a learned potential, and not DFT, 2 runs (80 to 89 atoms): 2 to 3 s each on one shared H100.", "rev-vdW-DF2 relaxation of a slab in our DFT code, 9 runs (80 to 89 atoms): 126 to 807 s each on 16 vCPUs (AMD EPYC, Intel Xeon).", "rev-vdW-DF2 single point on a slab in our DFT code, with a search for lower electronic states, 5 runs (80 to 89 atoms): 33 to 1,246 s each on 16 vCPUs (AMD EPYC, Intel Xeon).", "a search for a fragment's poses with the learned potential PET-MAD (73 atoms): 307 s on 16 vCPUs (AMD EPYC).", "a search for a fragment's poses among spectators with the learned potential PET-MAD (89 atoms): 561 s on 16 vCPUs (AMD EPYC).", "r²SCAN+rVV10 single point on a slab in our DFT code, with a search for lower electronic states, 2 runs (80 to 89 atoms): 165 to 241 s each on 16 vCPUs (AMD EPYC).", "optB88-vdW single point on a slab in our DFT code, with a search for lower electronic states, 2 runs (80 to 89 atoms): 69 to 75 s each on 16 vCPUs (AMD EPYC).", "RPBE single point on a slab in our DFT code, with a search for lower electronic states, 2 runs (80 to 89 atoms): 65 to 181 s each on 16 vCPUs (AMD EPYC, Intel Xeon).", "rev-vdW-DF2 force constants of an adsorbate by finite differences in our DFT code, 2 runs (89 atoms): 373 to 625 s each on 16 vCPUs (AMD EPYC)."]}